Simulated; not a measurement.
{"series": "Permittivity and gap: anatase TiO₂ with n times 1 Gd for Ti and 1 Ta for Ti, in the lowest arrangement found, stress-free", "what_changes": "the share", "about": "These values are gathered from the members' own records, and the series may have further members that aren't given here. A pair of members is compared in the methods that have both. The methods disagree on it if two put it in opposite orders, each by more than any stated margin, and it's otherwise too close to tell if one is within that margin. Signs are counted likewise. A percentage is null where the mean size is within the margin. Agreement between methods doesn't show that they're right.", "quantities": [{"quantity": "1000 over the mean static permittivity", "methods_and_checks": [{"for": ["n = 0"], "about": "DFT in VASP at 0 K, in small ordered cells, from structures that the learned potential PET-MAD proposed. Each functional has its own relaxations. A ferroelectric cell's permittivity is that of one frozen domain. So a dopant or strain that makes it more polar can lower it here, and yet raise it at room temperature, by bringing the Curie point nearer. No such permittivity has a check against measurements. Of the checks against measurements that bear on such cells, r²SCAN+rVV10 passed 1 and missed 2, as the members' records say."}, {"for": ["n = 1 in 16 formula units, Ti₁₄GdTaO₃₂", "n = 1 in 8 formula units, Ti₆GdTaO₁₆"], "about": "DFT in VASP at 0 K, in small ordered cells, from structures that the learned potential PET-MAD proposed. Each functional has its own relaxations. A ferroelectric cell's permittivity is that of one frozen domain. So a dopant or strain that makes it more polar can lower it here, and yet raise it at room temperature, by bringing the Curie point nearer. No such permittivity has a check against measurements. Of the checks against measurements that bear on such cells, r²SCAN+rVV10 passed 1 and missed 3, as the members' records say. It missed the check of changes with doping and alloying. A doped cell is one arrangement in one shape of cell, either of which can decide the sign of a change."}], "members": [{"member": "n = 0", "r²SCAN+rVV10": 21.0, "PBEsol": 19.3, "LDA": 22.4}, {"member": "n = 1 in 16 formula units, Ti₁₄GdTaO₃₂", "note": "By formal charges, its ions' shifts give a polarisation in µC/cm² of 3 in r²SCAN+rVV10, 3.2 in PBEsol and 3.2 in the LDA. Its own record lists a doubt.", "r²SCAN+rVV10": 21.9, "PBEsol": 20.2, "LDA": 17.9}, {"member": "n = 1 in 8 formula units, Ti₆GdTaO₁₆", "note": "By formal charges, its ions' shifts give a polarisation in µC/cm² of 5.4 in r²SCAN+rVV10, 5.2 in PBEsol and 5.8 in the LDA. Its own record lists a doubt.", "r²SCAN+rVV10": 22.9, "PBEsol": 22.0, "LDA": 18.9}], "agreement": {"margin": 0.4, "all methods": {"on_each_member's_sign": {"agree": 3, "disagree": 0}, "on_each_pair's_order": {"agree": 1, "disagree": 2}}, "PBEsol against r²SCAN+rVV10": {"on_each_member's_sign": {"agree": 3, "disagree": 0}, "on_each_pair's_order": {"agree": 3, "disagree": 0}, "mean_difference": -1.43, "mean_absolute_difference_as_percent_of_the_mean_size": 6.5, "mean_absolute_difference_in_changes_between_members_as_percent_of_their_mean_size": 42.1}, "LDA against r²SCAN+rVV10": {"on_each_member's_sign": {"agree": 3, "disagree": 0}, "on_each_pair's_order": {"agree": 1, "disagree": 2}, "mean_difference": -2.2, "mean_absolute_difference_as_percent_of_the_mean_size": 14.3, "mean_absolute_difference_in_changes_between_members_as_percent_of_their_mean_size": 284.2}}}, {"quantity": "the permittivity between fields of ±1 MV/cm along the most polarisable axis", "methods_and_checks": [{"for": ["n = 0"], "about": "DFT in VASP at 0 K, in small ordered cells, from structures that the learned potential PET-MAD proposed. Each functional has its own relaxations. Of the checks against measurements that bear on such cells, r²SCAN+rVV10 passed none and missed 1, as the members' records say."}, {"for": ["n = 1 in 16 formula units, Ti₁₄GdTaO₃₂", "n = 1 in 8 formula units, Ti₆GdTaO₁₆"], "about": "DFT in VASP at 0 K, in small ordered cells, from structures that the learned potential PET-MAD proposed. Each functional has its own relaxations. Of the checks against measurements that bear on such cells, r²SCAN+rVV10 passed none and missed 1, as the members' records say. A doped cell is one arrangement in one shape of cell, either of which can decide the sign of a change."}], "members": [{"member": "n = 0", "r²SCAN+rVV10": 57.3, "PBEsol": 62.6, "LDA": 53.1}, {"member": "n = 1 in 16 formula units, Ti₁₄GdTaO₃₂", "note": "The field switches it in r²SCAN+rVV10 and PBEsol. Its own record lists a doubt.", "r²SCAN+rVV10": 81.2, "PBEsol": 86.1, "LDA": 72.1}, {"member": "n = 1 in 8 formula units, Ti₆GdTaO₁₆", "note": "The field switches it in r²SCAN+rVV10 and PBEsol. Its own record lists a doubt.", "r²SCAN+rVV10": 99.3, "PBEsol": 105.0, "LDA": 69.1}], "agreement": {"margin": 2.2, "all methods": {"on_each_member's_sign": {"agree": 3, "disagree": 0}, "on_each_pair's_order": {"agree": 2, "disagree": 1}}, "PBEsol against r²SCAN+rVV10": {"on_each_member's_sign": {"agree": 3, "disagree": 0}, "on_each_pair's_order": {"agree": 3, "disagree": 0}, "mean_difference": 5.3, "mean_absolute_difference_as_percent_of_the_mean_size": 6.7, "mean_absolute_difference_in_changes_between_members_as_percent_of_their_mean_size": 1.9}, "LDA against r²SCAN+rVV10": {"on_each_member's_sign": {"agree": 3, "disagree": 0}, "on_each_pair's_order": {"agree": 2, "disagree": 1}, "mean_difference": -14.5, "mean_absolute_difference_as_percent_of_the_mean_size": 18.3, "mean_absolute_difference_in_changes_between_members_as_percent_of_their_mean_size": 61.9}}}, {"quantity": "the gap, in eV", "methods_and_checks": [{"for": ["n = 0"], "about": "DFT in VASP at 0 K, in small ordered cells, from structures that the learned potential PET-MAD proposed. Each functional has its own relaxations, but for the hybrids and any G₀W₀, which are on the r²SCAN+rVV10 structures. Of the checks against measurements that bear on such cells, HSE06 passed 1 and missed none, as the members' records say."}, {"for": ["n = 1 in 16 formula units, Ti₁₄GdTaO₃₂", "n = 1 in 8 formula units, Ti₆GdTaO₁₆"], "about": "DFT in VASP at 0 K, in small ordered cells, from structures that the learned potential PET-MAD proposed. Each functional has its own relaxations, but for the hybrids and any G₀W₀, which are on the r²SCAN+rVV10 structures. Of the checks against measurements that bear on such cells, HSE06 passed 1 and missed none, as the members' records say. A doped cell is one arrangement in one shape of cell, either of which can decide the sign of a change."}], "members": [{"member": "n = 0", "r²SCAN+rVV10": 2.55, "PBEsol": 2.14, "LDA": 2.11, "HSE06": 3.69, "dielectric-dependent hybrid": 3.5, "G₀W₀": 3.91}, {"member": "n = 1 in 16 formula units, Ti₁₄GdTaO₃₂", "note": "Its own record lists a doubt.", "r²SCAN+rVV10": 2.54, "PBEsol": 2.16, "LDA": 2.13, "HSE06": 3.69, "dielectric-dependent hybrid": 3.6}, {"member": "n = 1 in 8 formula units, Ti₆GdTaO₁₆", "note": "Its own record lists a doubt.", "r²SCAN+rVV10": 2.53, "PBEsol": 2.13, "LDA": 2.14, "HSE06": 3.67, "dielectric-dependent hybrid": 3.68}], "agreement": {"margin": 0.02, "all methods": {"on_each_member's_sign": {"agree": 3, "disagree": 0}, "on_each_pair's_order": {"agree": 0, "disagree": 1, "too_close_to_tell": 2}}, "PBEsol against r²SCAN+rVV10": {"on_each_member's_sign": {"agree": 3, "disagree": 0}, "on_each_pair's_order": {"agree": 0, "disagree": 0, "too_close_to_tell": 3}, "mean_difference": -0.397, "mean_absolute_difference_as_percent_of_the_mean_size": 15.6, "mean_absolute_difference_in_changes_between_members_as_percent_of_their_mean_size": null}, "LDA against r²SCAN+rVV10": {"on_each_member's_sign": {"agree": 3, "disagree": 0}, "on_each_pair's_order": {"agree": 0, "disagree": 0, "too_close_to_tell": 3}, "mean_difference": -0.413, "mean_absolute_difference_as_percent_of_the_mean_size": 16.3, "mean_absolute_difference_in_changes_between_members_as_percent_of_their_mean_size": null}, "HSE06 against r²SCAN+rVV10": {"on_each_member's_sign": {"agree": 3, "disagree": 0}, "on_each_pair's_order": {"agree": 0, "disagree": 0, "too_close_to_tell": 3}, "mean_difference": 1.14, "mean_absolute_difference_as_percent_of_the_mean_size": 45.0, "mean_absolute_difference_in_changes_between_members_as_percent_of_their_mean_size": null}, "dielectric-dependent hybrid against r²SCAN+rVV10": {"on_each_member's_sign": {"agree": 3, "disagree": 0}, "on_each_pair's_order": {"agree": 0, "disagree": 0, "too_close_to_tell": 3}, "mean_difference": 1.05, "mean_absolute_difference_as_percent_of_the_mean_size": 41.5, "mean_absolute_difference_in_changes_between_members_as_percent_of_their_mean_size": null}}}]}